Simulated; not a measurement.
{"formula": "SrMgIr2Ga2", "space_group": "P-3m1", "property": "relaxed structure and formation energy", "method": {"name": "r²SCAN", "program": "our DFT code", "known_error": "On alloys and other crystals with few anions or none in our tests, it missed measured formation enthalpies by 0.05 eV per atom and volumes by 1.5% on average. Its competing phases and elements may have used any of our builds. Put on one zero, their energies agreed within 0.13 meV per atom in nine of ten, but about one magnetic run in fifty ended in another state."}, "notes": ["A learned potential took the relaxation's first steps, and DFT finished it. No distortion of lower symmetry was looked for, except any that an order of spins or orbitals brings, so the crystal may be unstable against one.", "The values with spin–orbit coupling rest on a further run, with no atom moved. All the others leave it out. In our tests on six compounds, our DFT code and VASP differed by 0.01 eV per atom on average in the coupling's effect on the formation energy.", "The hull is built from a list of measured and predicted phases of these elements, in the same method. Most of those were relaxed by a learned potential and then loosely by DFT, which in a few left the potential's cell as it was.", "In our tests the cohesive energies of 22 transition metals missed by 0.4 eV per atom on average, and a compound carries its elements' errors in proportion.", "The states at the Fermi level are averaged over about 0.1 eV.", "The formation energy is relative to fcc Sr (ferromagnetic in r²SCAN, unlike the real metal; the moments lower that metal by about 8 meV per Sr atom), hcp Mg, fcc Ir and α-Ga.", "Our list of phases has no other structure of this formula, so none was compared."], "structure": {"cell": {"a": 4.309, "c": 7.313}, "sites": [["Sr", "1a", 0, 0, 0], ["Mg", "1b", 0, 0, 0.5], ["Ir", "2d", "1/3", "2/3", 0.3468], ["Ga", "2d", "1/3", "2/3", 0.7008]], "relaxed_in": "r²SCAN", "before_relaxation": {"source": "a calculated one from the Alexandria database", "space_group": "P-3m1", "cell": {"a": 4.359, "c": 7.299}, "sites": [["Sr", "1a", 0, 0, 0], ["Mg", "1b", 0, 0, 0.5], ["Ir", "2d", "1/3", "2/3", 0.3411], ["Ga", "2d", "1/3", "2/3", 0.7014]]}}, "values": {"formation_energy_eV_per_atom": -0.579, "energy_above_hull_meV_per_atom": 23, "cohesive_energy_eV_per_atom": 4.48, "band_gap_eV": 0.0, "states_at_fermi_level_per_eV_per_atom": 0.32, "unenhanced_sommerfeld_coefficient_mJ_per_K2_per_mol_of_atoms": 0.76, "density_g_per_cm3": 8.98, "volume_Å3_per_atom": 19.6, "magnetic_order": "none", "formation_energy_with_spin_orbit_eV_per_atom": -0.561, "band_gap_with_spin_orbit_eV": 0.0, "states_at_fermi_level_with_spin_orbit_per_eV_per_atom": 0.33, "dimensions_of_bonding": 3, "is_polar": false, "nearest_neighbours_Å": {"Ir–Ga": 2.51, "Mg–Ir": 2.73, "Sr–Ga": 3.31}, "neighbours": {"Sr": "6 Ga at 3.31 Å, 6 Ir at 3.55 Å and 2 Mg at 3.66 Å", "Mg": "6 Ir at 2.73 Å, 6 Ga at 2.89 Å and 2 Sr at 3.66 Å", "Ir": "4 Ga (3 at 2.51 and 1 at 2.59 Å), 3 Mg at 2.73 Å, 3 Ir at 3.35 Å and 3 Sr at 3.55 Å", "Ga": "4 Ir (3 at 2.51 and 1 at 2.59 Å), 3 Mg at 2.89 Å and 3 Sr at 3.31 Å"}, "shortest_distances_of_other_pairs_Å": {"Ga–Ga": 3.85}, "lowest_mixture_of_other_formulas": [{"formula": "SrIr2Ga2", "space_group": "Fddd", "share_of_atoms": 0.417, "formation_energy_eV_per_atom": -0.674, "structure_is_by_analogy": true}, {"formula": "Mg2IrGa", "space_group": "P6_3/mmc", "share_of_atoms": 0.333, "formation_energy_eV_per_atom": -0.508, "structure_is_from": "Alexandria"}, {"formula": "SrIrGa", "space_group": "P4/nmm", "share_of_atoms": 0.25, "formation_energy_eV_per_atom": -0.608, "structure_is_from": "OQMD"}], "energy_above_that_mixture_meV_per_atom": 23}, "notes_on_the_results": {"notes": ["No lower state came from starting with parallel spins."]}, "run_times": {"relaxation_and_ground_state": ["The learned potential PET-MAD, first guess at the structure, which DFT may not use (6 atoms): 15 s on 4 vCPUs (AMD EPYC).", "Our DFT code, r²SCAN single point, 5 runs (6 atoms): from 6 s (320 k-points, light settings) to 12 s (972 k-points) on 4 vCPUs (AMD EPYC), summing to 48 s.", "Our DFT code, r²SCAN relaxation (6 atoms, 375 k-points, 4 steps): 12 s on 4 vCPUs (AMD EPYC).", "Our DFT code, r²SCAN relaxation (6 atoms, 972 k-points, 3 steps): 10 s on 16 vCPUs (AMD EPYC).", "Our DFT code, r²SCAN single point with band energies (6 atoms, 450 k-points, bands at 237 k-points): 18 s on 4 vCPUs (AMD EPYC).", "Our DFT code, r²SCAN single point with density of states (6 atoms, 196 k-points, 1,568-point k-mesh for the density of states): 12 s on 4 vCPUs (AMD EPYC).", "Our DFT code, r²SCAN+SOC single point with density of states (6 atoms, 196 k-points, 1,568-point k-mesh for the density of states): 14 s on 16 vCPUs (AMD EPYC).", "Together these used 13 vCPU-minutes."]}}